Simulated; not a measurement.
{"series": "Exchange of F in MF6 with H2, in the gas", "what_changes": "the central atom, M", "about": "These values are gathered from the members' own records, and the series may have further members that aren't given here. A pair of members is compared in the methods that have both. The methods disagree on it if two put it in opposite orders, each by more than any stated margin, and it's otherwise too close to tell if one is within that margin. Signs are counted likewise. A percentage is null where the mean size is within the margin. Agreement between methods doesn't show that they're right.", "quantities": [{"quantity": "the reaction's enthalpy at 298 K, in kJ/mol", "methods_and_checks": ["Single points, in Gaussian bases, on PBE0-D3(BJ) structures, with shared vibrational and spin–orbit terms. CCSD(T) is in a triple-zeta basis, with MP2's correction to quadruple zeta. A member may never have been made. The check that follows covers only the members that are marked as within it. On 30 measured exchange enthalpies (nearly all the mean, per ligand, of replacing all of a centre's halides, methyls or hydrides with HF or water), ωB97M-V is off by a mean of 5 kJ/mol (11%), and passes the marks that were set beforehand."], "members": [{"member": "MoF6", "ωB97M-V": 104.7, "PBE0-D3(BJ)": 102.9, "r²SCAN-D4": 135.1, "ωB97M(2)": 118.5, "CCSD(T)": 98.5}, {"member": "WF6", "ωB97M-V": 152.3, "PBE0-D3(BJ)": 145.7, "r²SCAN-D4": 171.5, "ωB97M(2)": 157.8, "CCSD(T)": 159.5}, {"member": "RuF6", "note": "By the learned potential, RuHF5 has a rearranged form, with 1 F–H bond formed and 1 Ru–H bond broken, that is about 272 kJ/mol lower. The values are for the intact form.", "ωB97M-V": -56.7, "PBE0-D3(BJ)": -41.3, "r²SCAN-D4": 11.3, "ωB97M(2)": -26.1, "CCSD(T)": -70.3}, {"member": "IrF6", "ωB97M-V": -25.4, "PBE0-D3(BJ)": -24.3, "r²SCAN-D4": 2.0, "ωB97M(2)": -18.4, "CCSD(T)": -29.6}], "agreement": {"margin": 4.0, "all methods": {"on_each_member's_sign": {"agree": 2, "disagree": 1, "too_close_to_tell": 1}, "on_each_pair's_order": {"agree": 5, "disagree": 1}}, "PBE0-D3(BJ) against ωB97M-V": {"on_each_member's_sign": {"agree": 4, "disagree": 0}, "on_each_pair's_order": {"agree": 6, "disagree": 0}, "mean_difference": 2.02, "mean_absolute_difference_as_percent_of_the_mean_size": 7.3, "mean_absolute_difference_in_changes_between_members_as_percent_of_their_mean_size": 9.1}, "r²SCAN-D4 against ωB97M-V": {"on_each_member's_sign": {"agree": 2, "disagree": 1, "too_close_to_tell": 1}, "on_each_pair's_order": {"agree": 5, "disagree": 1}, "mean_difference": 36.2, "mean_absolute_difference_as_percent_of_the_mean_size": 42.8, "mean_absolute_difference_in_changes_between_members_as_percent_of_their_mean_size": 19.7}, "ωB97M(2) against ωB97M-V": {"on_each_member's_sign": {"agree": 4, "disagree": 0}, "on_each_pair's_order": {"agree": 6, "disagree": 0}, "mean_difference": 14.2, "mean_absolute_difference_as_percent_of_the_mean_size": 16.8, "mean_absolute_difference_in_changes_between_members_as_percent_of_their_mean_size": 10.8}, "CCSD(T) against ωB97M-V": {"on_each_member's_sign": {"agree": 4, "disagree": 0}, "on_each_pair's_order": {"agree": 6, "disagree": 0}, "mean_difference": -4.2, "mean_absolute_difference_as_percent_of_the_mean_size": 9.2, "mean_absolute_difference_in_changes_between_members_as_percent_of_their_mean_size": 8.5}}}, {"quantity": "the saddle point's enthalpy over the separate reactants at 298 K, in kJ/mol", "methods_and_checks": ["Single points, in Gaussian bases, on PBE0-D3(BJ) structures, with shared vibrational and spin–orbit terms. CCSD(T) is in a triple-zeta basis, with MP2's correction to quadruple zeta. A member may never have been made. The check that follows covers only the members that are marked as within it. A check on 9 measured activation energies (of β-hydride elimination from alkyls of B, Al and Ga, and of the decay of SiH4, Si2H6 and GeH4) missed its marks, as only 5 gave a saddle in PBE0. With ωB97M-V added for such saddles, 9 of the same cases give one, and ωB97M-V is off by a mean of 10 kJ/mol (6.3%), and most on Si2H6, whose saddle lies under its products. Its changes between like molecules are 83% off, and too few are clear for a verdict. Any complex of the two reactants isn't calculated here. Where a Lewis acid meets a base such as NH3 or H2O, the barrier from their complex can be higher by 100 kJ/mol or more."], "members": [{"member": "MoF6", "ωB97M-V": 168.8, "PBE0-D3(BJ)": 157.9, "r²SCAN-D4": 159.3, "ωB97M(2)": 175.1, "CCSD(T)": 171.1}, {"member": "WF6", "ωB97M-V": 186.6, "PBE0-D3(BJ)": 174.9, "r²SCAN-D4": 177.2, "ωB97M(2)": 188.6, "CCSD(T)": 196.8}], "agreement": {"margin": 4.0, "all methods": {"on_each_member's_sign": {"agree": 2, "disagree": 0}, "on_each_pair's_order": {"agree": 1, "disagree": 0}}, "PBE0-D3(BJ) against ωB97M-V": {"on_each_member's_sign": {"agree": 2, "disagree": 0}, "on_each_pair's_order": {"agree": 1, "disagree": 0}, "mean_difference": -11.3, "mean_absolute_difference_as_percent_of_the_mean_size": 6.4, "mean_absolute_difference_in_changes_between_members_as_percent_of_their_mean_size": 4.5}, "r²SCAN-D4 against ωB97M-V": {"on_each_member's_sign": {"agree": 2, "disagree": 0}, "on_each_pair's_order": {"agree": 1, "disagree": 0}, "mean_difference": -9.45, "mean_absolute_difference_as_percent_of_the_mean_size": 5.3, "mean_absolute_difference_in_changes_between_members_as_percent_of_their_mean_size": 0.6}, "ωB97M(2) against ωB97M-V": {"on_each_member's_sign": {"agree": 2, "disagree": 0}, "on_each_pair's_order": {"agree": 1, "disagree": 0}, "mean_difference": 4.15, "mean_absolute_difference_as_percent_of_the_mean_size": 2.3, "mean_absolute_difference_in_changes_between_members_as_percent_of_their_mean_size": 24.2}, "CCSD(T) against ωB97M-V": {"on_each_member's_sign": {"agree": 2, "disagree": 0}, "on_each_pair's_order": {"agree": 1, "disagree": 0}, "mean_difference": 6.25, "mean_absolute_difference_as_percent_of_the_mean_size": 3.5, "mean_absolute_difference_in_changes_between_members_as_percent_of_their_mean_size": 44.4}}}]}